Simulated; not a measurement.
{"formula": "C4H3NO4S4", "space_group": "P2_1/c", "property": "band gap", "method": {"name": "HSE06, without phonons or spin–orbit coupling, but for the values that name the coupling", "program": "dft", "known_error": ""}, "notes": ["HSE06's band edges were sought on its k-mesh, at points where the ground state's bands lie at or near their edges, and where its own levels pointed to a narrower gap. So a place that symmetry doesn't fix is usually taken from those bands, and is only rough.", "Coordinates of k are in the reciprocal axes of the conventional cell."], "structure": {"cell": {"a": 6.689, "b": 16.054, "c": 7.478, "beta": 94.39}, "sites": [["C", "4e", 0.0065, 0.0366, 0.2448], ["C", "4e", 0.0279, 0.6793, 0.3205], ["C", "4e", 0.0889, 0.1094, 0.1646], ["C", "4e", 0.1722, 0.5525, 0.1817], ["H", "4e", -0.0011, 0.7424, 0.3617], ["H", "4e", 0.2709, 0.5107, 0.1173], ["H", "4e", 0.4489, 0.2166, 0.8347], ["O", "4e", 0.1637, 0.1388, 0.6616], ["O", "4e", 0.3231, 0.2402, 0.4817], ["O", "4e", 0.4378, 0.0955, 0.4849], ["O", "4e", 0.4888, 0.6807, 0.7563], ["N", "4e", 0.3304, 0.5073, 0.6236], ["S", "4e", 0.1575, 0.5495, 0.7302], ["S", "4e", 0.2319, 0.6548, 0.2101], ["S", "4e", 0.3108, 0.0893, 0.0727], ["S", "4e", 0.3488, 0.1618, 0.5835]], "relaxed_in": "r²SCAN+rVV10", "starting_structure": "a measured one from the Crystallography Open Database"}, "values": {"band_gap_eV": 2.01, "gap_type": "indirect", "valence_top_at": "zone-boundary point k = (0, 0.5, 0.5)", "conduction_bottom_at": "near k = (0.49, 0, −0.13)", "least_direct_gap_eV": 2.24, "least_direct_gap_at": "near k = (0.49, 0.01, −0.41)", "band_gap_with_spin_orbit_eV": 2.01}, "ground_state": {"method": "r²SCAN+rVV10", "program": "dft", "energy_above_hull_meV_per_atom": 290, "band_gap_eV": 1.42, "magnetic_order": "none"}, "notes_on_the_results": {"notes": ["Spin–orbit coupling doesn't change the gap in r²SCAN on this structure, and so is taken not to change HSE06's."]}, "run_times": {"this_property": ["HSE06 single point with band energies (64 atoms, 12 k-points, bands at 9 k-points): 68 s on 32 vCPUs (Intel Xeon).", "r²SCAN single point, 2 runs (64 atoms): 19 s (12 k-points) and 27 s (56 k-points) on 16 vCPUs (Intel Xeon).", "r²SCAN single point with band energies, 3 runs (64 atoms, 12 k-points): from 17 s (bands at 15 k-points) to 50 s (bands at 40 k-points) on 16 vCPUs (Intel Xeon), summing to 87 s.", "r²SCAN+SOC single point with band energies (64 atoms, 12 k-points, with a search for the band edges over many further k-points): 51 s on 16 vCPUs (Intel Xeon).", "Together these used 85 vCPU-minutes.", "Of these, the runs added for a study of the band edges with spin–orbit coupling (methods run: r²SCAN, r²SCAN+SOC) used 49 vCPU-minutes.", "A calculation may also rest on runs that weren't added for it."]}}